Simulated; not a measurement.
{"formula": "Mg3PN", "space_group": "P4/mbm", "property": "dielectric response", "method": {"name": "r²SCAN perturbation theory, at 0 K", "program": "dft", "known_error": "In our tests against measurements, in r²SCAN, electronic permittivities of main-group and closed-shell compounds were typically 4% too high (65 crystals), and static ones from 20 to 40 were 16% off (20, mostly measured at room temperature)."}, "notes": ["The indices and the reflectance, at normal incidence, hold well below the gap and above the vibrations, and the polarisability is by Clausius and Mossotti's relation. A single permittivity is a mean over directions, and the single index and the reflectance follow from the mean electronic permittivity. The principal indices are listed lowest first, and the birefringence is their spread.", "Tensors have x along a and y in the plane of a and b, and a Born tensor is that of the atom at its site's listed position, with a row for each direction of the field. An element's sites are numbered in the structure's order.", "The listed frequencies are harmonic, at Γ and transverse, with each degenerate set given once. Stability away from Γ wasn't calculated.", "The remaining notes are on the crystal's structure and ground state.", "The gap in r²SCAN is typically 20 to 30% too narrow, by our tests."], "caution": "Some of these results are doubtful; see the notes after them.", "values": {"static_permittivity": 31.4, "electronic_permittivity": 7.74, "ionic_permittivity": 23.7, "refractive_index": 2.78, "principal_refractive_indices": [2.776, 2.776, 2.792], "birefringence": 0.016, "reflectance_below_the_gap": 0.222, "electronic_polarisability_Å3_per_formula_unit": 11.9, "static_permittivity_tensor": [[36.1, 0, 0], [0, 36.1, 0], [0, 0, 21.9]], "electronic_permittivity_tensor": [[7.71, 0, 0], [0, 7.71, 0], [0, 0, 7.79]], "born_charges_e": [{"site": "Mg1", "mean": 2.27, "tensor": [[2.54, -0.02, 0], [0.02, 2.54, 0], [0, 0, 1.73]]}, {"site": "Mg2", "mean": 2.21, "tensor": [[2.05, 0.36, 0], [0.36, 2.05, 0], [0, 0, 2.54]]}, {"site": "P", "mean": -3.35, "tensor": [[-3.3, -0.04, 0], [-0.04, -3.3, 0], [0, 0, -3.45]]}, {"site": "N", "mean": -3.33, "tensor": [[-3.33, 0.27, 0], [-0.27, -3.33, 0], [0, 0, -3.34]]}], "infrared_active_frequencies_cm-1": [129, 154, 170, 237, 260, 339, 342, 513, 557, 580], "permittivity_that_each_adds": [10.5, 3.69, 1.97, 3.95, 1.12, 0.63, 0.27, 0.01, 1.09, 0.49], "other_optical_frequencies_cm-1": [129, 131, 223, 260, 283, 338, 394, 478, 579], "highest_polar_longitudinal_frequency_cm-1": 652}, "structure": {"cell": {"a": 5.858, "c": 4.184}, "sites": [["Mg", "2a", 0, 0, 0], ["Mg", "4h", 0.2059, 0.7059, 0.5], ["P", "2d", 0, 0.5, 0], ["N", "2b", 0, 0, 0.5]], "relaxed_in": "r²SCAN", "starting_structure": "a calculated one from the Open Quantum Materials Database"}, "ground_state": {"method": "r²SCAN", "program": "dft", "energy_above_hull_meV_per_atom": 0, "magnetic_order": "none"}, "notes_on_the_results": {"notes": ["The k-mesh may be coarse for the vibrations. It wasn't refined further, since a small error in their forces would change the static permittivity by under 4%.", "Of the 23.7 that the ions add to the mean permittivity, 10.5 comes from the vibration at 129 cm⁻¹ (kinetic energy 68% P and 29% Mg), 3.94 from that at 237 cm⁻¹ (66% P and 34% Mg) and 3.69 from that at 154 cm⁻¹ (86% Mg and 14% P). The polar vibrations' mean frequency, weighted by what each adds and taken over inverse squares, is 158 cm⁻¹.", "The lowest optical vibration's kinetic energy is 58% Mg and 42% P, and the highest one's 69% N and 30% Mg.", "The structure's symmetry forbids piezoelectricity."]}, "run_times": {"this_property": ["r²SCAN DFPT Γ-point phonons, permittivity and Born charges with their ground state (10 atoms, 175 k-points, further k-points of its own for the field's response): 24 s on 16 vCPUs (AMD EPYC)."]}}